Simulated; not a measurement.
{"formula": "MnSeO4·5H2O", "space_group": "P-1", "property": "orbital make-up of the electronic states", "method": {"name": "r²SCAN+U+rVV10 (U = 1.7 eV on Mn), with Löwdin's projections of the states", "program": "our DFT code", "known_error": "In our tests on eleven compounds of Cr to Ni, VASP's U, which acts on other orbitals than our DFT code's, gave the d states 1 to 9 points more of the valence edge, in one made the lowest empty state another band's, and moved the d states' centre up by up to 0.4 eV and the anion's p down by up to 0.6 in the five where those were compared, while another choice of orbitals often changes a share by 10 to 60% of itself."}, "notes": ["Our DFT code projects the states on free atoms' orbitals, made orthogonal by Löwdin's method, and our own script averages over energy, so counts and shares are approximate.", "A shell's centre is the mean energy of the middle 80% of its filled states, over all its element's atoms, and its marks are the means around their 10% and 90% points. Its count includes its share of the bonds, so a formally empty shell has one too.", "What a shell has below the lowest energy that is counted, as in the 2s bands of N, O and F, is left out, so its count can be short.", "Energies are from the valence-band top, and states are counted down to −12 eV. A shell may have gaps between its marks, so its centre is a mean and needn't be a level. Weight in a distant band can pull a mark far out, and the centre too.", "The U lowers the filled states of the shell that it acts on and raises the empty ones, so these figures depend on its size.", "The shares of the highest filled and the lowest empty state are means over any states that are degenerate with them. Those within 0.3 eV can differ, since a flatter band nearby can outweigh that state.", "These states are calculated without spin–orbit coupling, which would split Se 4p.", "The remaining notes are on the crystal's structure and ground state.", "In our tests on oxides of divalent Mn or Ni, the gap in r²SCAN with a U was mostly too narrow, by up to 1.8 eV.", "r²SCAN+U+rVV10 can choose the wrong magnetic order, or give one to a crystal that really has none."], "caution": "Some of these results are doubtful; see the notes after them.", "values": {"filled_shells": {"Mn 3d": {"electrons_per_atom": 5.1, "centre_eV": -2.03, "lower_mark_eV": -5.1, "upper_mark_eV": -0.3}, "H 1s": {"electrons_per_atom": 0.4, "centre_eV": -8.22, "lower_mark_eV": -9.0, "upper_mark_eV": -5.4}, "Se 4p": {"electrons_per_atom": 1.4, "centre_eV": -6.93, "lower_mark_eV": -8.1, "upper_mark_eV": -5.0}, "O 2p": {"electrons_per_atom": 5.0, "centre_eV": -4.59, "lower_mark_eV": -8.6, "upper_mark_eV": -2.3}}, "shares_within_0.3_eV_of_the_valence_band_top_percent": {"Mn 3d": 64, "O 2p": 29, "H 1s": 1, "the rest": 6}, "shares_within_0.3_eV_of_the_conduction_band_bottom_percent": {"O 2p": 25, "H 1s": 21, "Mn 3d": 2, "the rest": 52}, "shares_of_the_highest_filled_state_percent": {"Mn 3d": 60, "O 2p": 35, "the rest": 4}, "shares_of_the_lowest_empty_state_percent": {"H 1s": 24, "O 2p": 20, "Mn 3d": 1, "the rest": 55}, "other_spins_edge_below_the_valence_band_top_eV": 2.07, "other_spins_edge_above_the_conduction_band_bottom_eV": 0.06, "top_and_bottom_have_opposite_spins": false}, "structure": {"cell": {"a": 6.235, "b": 6.333, "c": 10.614, "alpha": 76.39, "beta": 82.23, "gamma": 70.71}, "sites": [["Mn", "1a", 0, 0, 0], ["Mn", "1g", 0, 0.5, 0.5], ["H", "2i", 0.103, 0.3219, 0.0973], ["H", "2i", 0.1304, 0.1481, 0.7102], ["H", "2i", 0.1656, 0.6207, 0.8774], ["H", "2i", 0.2231, 0.8012, 0.5112], ["H", "2i", 0.2526, 0.6203, 0.6442], ["H", "2i", 0.2621, 0.9362, 0.2977], ["H", "2i", 0.2955, 0.1089, 0.3702], ["H", "2i", 0.3592, 0.1518, 0.6301], ["H", "2i", 0.3599, 0.1739, 0.8678], ["H", "2i", 0.447, 0.901, 0.8911], ["Se", "2i", 0.3573, 0.5244, 0.211], ["O", "2i", 0.0275, 0.7285, 0.9088], ["O", "2i", 0.1491, 0.7033, 0.5752], ["O", "2i", 0.174, 0.7841, 0.1757], ["O", "2i", 0.1947, 0.1879, 0.6229], ["O", "2i", 0.2918, 0.4038, 0.3604], ["O", "2i", 0.3146, 0.0354, 0.8986], ["O", "2i", 0.3402, 0.9462, 0.3685], ["O", "2i", 0.3538, 0.367, 0.1092], ["O", "2i", 0.3866, 0.4498, 0.7933]], "relaxed_in": "r²SCAN+U+rVV10 (U = 1.7 eV on Mn)", "starting_structure": "a measured one from the Crystallography Open Database"}, "ground_state": {"method": "r²SCAN+U+rVV10", "program": "our DFT code", "energy_above_hull_meV_per_atom": 14, "magnetic_order": "ferromagnetic", "kind_of_order_is_decided_in_this_method": false}, "notes_on_the_results": {"notes": ["The rest of the states lies in shells that aren't named, such as most elements' outer s, or in no orbital, as between the atoms. At the conduction-band bottom it is so large that the named shells are a poor description. Most metals' empty p shells aren't projected on, so their neighbours' counts and shares take in part of that weight.", "The remaining notes are on the crystal's structure and ground state.", "The magnetic order is undecided, since the lowest states are too close to rank with confidence.", "The gap depends on the order: in r²SCAN+U+rVV10 and on the same k-points, another state, with opposed spins and no net moment, has a gap that is 0.08 eV wider."]}, "run_times": {"this_property": ["Our DFT code, r²SCAN+U+rVV10 single point with density of states (42 atoms, 75 k-points, 600-point k-mesh for the density of states, spin-polarised): 3.5 min on 16 vCPUs (AMD EPYC)."]}}